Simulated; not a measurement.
{"formula": "NaCaBiF6", "space_group": "P3", "property": "effective masses", "method": {"name": "r²SCAN without spin–orbit coupling or phonons, as the bare bands' conductivity masses, averaged over each edge's carriers at 300 K", "program": "The DFT code and BoltzTraP2 26.3.1", "known_error": "Without spin–orbit coupling, masses in compounds of Tl, Pb, Bi, Po or At can be far off, and in our tests on two lead chalcogenides were about four times the measured ones or more."}, "notes": ["A carrier's mass is the harmonic mean over directions.", "The distance to the next band is the least at one k-point, among the states within 0.1 eV of the edge.", "Spin–orbit coupling on its heavy atoms can change the masses markedly.", "The remaining notes are on the crystal's structure and ground state.", "Without spin–orbit coupling, the gap in r²SCAN of a compound of Pb, Bi or Po can be far wider than the real one, as it is in PbTe and Bi₂Te₃.", "With spin–orbit coupling a gap in r²SCAN is usually too narrow, so it needn't be nearer the real one than the gap without."], "caution": "Some of these results are doubtful; see the notes after them.", "structure": {"cell": {"a": 6.03, "c": 3.659}, "sites": [["Na", "1a", 0, 0, 0], ["Ca", "1b", "1/3", "2/3", 0.2523], ["Bi", "1c", "2/3", "1/3", 0.7309], ["F", "3d", 0.0817, 0.6942, 0.7483], ["F", "3d", 0.3884, 0.084, 0.2428]], "relaxed_in": "r²SCAN", "starting_structure": "a calculated one, made by putting other elements into a structure from the Materials Project or the Crystallography Open Database and relaxing it with the learned potential PET-OMat"}, "values": {"electron_mass_mₑ": 0.94, "electron_masses_by_direction_mₑ": {"in the ab plane": 1.1, "along c": 0.76}, "electron_density_of_states_mass_mₑ": 2.1, "effective_density_of_conduction_states_at_300_K_per_cm3": 7.4e+19, "conduction_bottom_at": "M", "distance_to_the_next_conduction_band_eV": 0.39, "hole_mass_mₑ": 1.9, "hole_masses_by_direction_mₑ": {"in the ab plane": 1.7, "along c": 2.1}, "hole_density_of_states_mass_mₑ": 1.8, "effective_density_of_valence_states_at_300_K_per_cm3": 5.9e+19, "valence_top_at": "A", "distance_to_the_next_valence_band_eV": 1.48}, "ground_state": {"method": "r²SCAN", "program": "dft", "energy_above_hull_meV_per_atom": 0, "magnetic_order": "none"}, "notes_on_the_results": {"notes": ["With spin–orbit coupling the conduction bottom is at K, so the electrons' masses may differ from these."]}, "run_times": {"this_property": ["r²SCAN single point with band energies (9 atoms, 112 k-points, bands at 94 k-points): 19 s on 4 vCPUs (Intel Xeon).", "r²SCAN single point with band energies, 4 runs (9 atoms, 112 k-points): from 5 s (bands at 257 k-points) to 9 s (bands at 320 k-points) on 16 vCPUs, summing to 32 s.", "BoltzTraP2, band interpolation and Boltzmann transport (9 atoms, 3 bands, 572 irreducible k-points): 13 s on 4 vCPUs (AMD EPYC).", "Together these used 11 vCPU-minutes."]}}